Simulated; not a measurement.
{"formula": "LiEu2AlSi2", "space_group": "Ibam", "property": "band gap", "method": {"name": "HSE06, without phonons or spin–orbit coupling", "program": "dft", "known_error": "In our tests HSE06 closed several narrow gaps, of up to 0.3 eV, and an optical one of 0.75 eV. A zero can also be false where the real crystal has a lower symmetry."}, "notes": ["The remaining notes are on the crystal's structure and ground state.", "r²SCAN puts Eu's filled 4f levels too high, which narrows the gap of a compound of divalent Eu or closes it, and its volume can be 5% too small.", "r²SCAN can choose the wrong magnetic order in a metal."], "values": {"band_gap_eV": 0.0}, "structure": {"cell": {"a": 6.124, "b": 14.123, "c": 6.122}, "sites": [["Li", "4a", 0, 0, 0.25], ["Eu", "8j", 0.2431, 0.1658, 0], ["Al", "4b", 0.5, 0, 0.25], ["Si", "8j", 0.2371, 0.3937, 0]], "relaxed_in": "r²SCAN", "starting_structure": "a guess, made by putting other elements into another crystal's structure, and relaxing or resizing it with learned potentials"}, "ground_state": {"method": "r²SCAN", "program": "dft", "energy_above_hull_meV_per_atom": 0, "band_gap_eV": 0.0, "magnetic_order": "ferromagnetic"}, "notes_on_the_results": {"notes": ["Neither spin has a gap at the Fermi level in HSE06."]}, "run_times": {"this_property": ["HSE06 single point with band energies, 2 runs (12 atoms, 64 k-points, bands at 14 k-points, spin-polarised): 37 s to 1.9 min each on 16 vCPUs.", "PBEsol+U single point, 2 runs (12 atoms, 9 k-points, spin-polarised): 11 s each on 4 vCPUs (Intel Xeon).", "PBEsol+U search for the lowest filling of the orbitals (12 atoms, 9 k-points, spin-polarised, light settings): 25 s on 4 vCPUs (Intel Xeon).", "Together these used 44 vCPU-minutes."]}}